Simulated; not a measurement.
{"series": "Ions by the loss of F from HfF2(NMe2)ₙ, in the gas", "what_changes": "the number of NMe2 ligands, n", "about": "These values are gathered from the members' own records, and the series may have further members that aren't given here. A pair of members is compared in the methods that have both. The methods disagree on it if two put it in opposite orders, each by more than any stated margin, and it's otherwise too close to tell if one is within that margin. Signs are counted likewise. A percentage is null where the mean size is within the margin. Agreement between methods doesn't show that they're right.", "quantities": [{"quantity": "the threshold at 0 K of dissociative attachment, with the electron on what is lost, in eV", "methods_and_checks": ["A threshold is the least energy that an electron has to bring for the parts at rest, with no barrier or resonance calculated, and a negative one means that the step gives out energy. Single points in PySCF, in a triple-zeta basis with diffuse functions (quadruple zeta for CCSD(T)), on ωB97X-D3(BJ) structures, with a shared spin–orbit shift and, unless the value is vertical, zero-point energy. A member may never have been made. Each ion has the lowest form that any start reached. Other isomers weren't searched for, and may lie lower. Thresholds of attachment aren't checked against measurements."], "members": [{"member": "e⁻ + HfF2 → HfF + F⁻", "ωB97M-V": 3.37, "PBE0-D3(BJ)": 3.36, "r²SCAN-D4": 3.57, "B2GP-PLYP-D3(BJ)": 3.4, "CCSD(T)": 3.46}, {"member": "e⁻ + HfF2(NMe2) → HfF(NMe2) + F⁻", "ωB97M-V": 3.35, "PBE0-D3(BJ)": 3.57, "r²SCAN-D4": 3.93, "B2GP-PLYP-D3(BJ)": 3.39, "CCSD(T)": 3.28}, {"member": "e⁻ + HfF2(NMe2)2 → HfF(NMe2)2 + F⁻", "ωB97M-V": 3.67, "PBE0-D3(BJ)": 3.56, "r²SCAN-D4": 3.62, "B2GP-PLYP-D3(BJ)": 3.62}], "agreement": {"margin": 0.05, "all methods": {"on_each_member's_sign": {"agree": 3, "disagree": 0}, "on_each_pair's_order": {"agree": 0, "disagree": 2, "too_close_to_tell": 1}}, "PBE0-D3(BJ) against ωB97M-V": {"on_each_member's_sign": {"agree": 3, "disagree": 0}, "on_each_pair's_order": {"agree": 1, "disagree": 0, "too_close_to_tell": 2}, "mean_difference": 0.0333, "mean_absolute_difference_as_percent_of_the_mean_size": 3.3, "mean_absolute_difference_in_changes_between_members_as_percent_of_their_mean_size": 103.1}, "r²SCAN-D4 against ωB97M-V": {"on_each_member's_sign": {"agree": 3, "disagree": 0}, "on_each_pair's_order": {"agree": 0, "disagree": 1, "too_close_to_tell": 2}, "mean_difference": 0.243, "mean_absolute_difference_as_percent_of_the_mean_size": 8.0, "mean_absolute_difference_in_changes_between_members_as_percent_of_their_mean_size": 196.9}, "B2GP-PLYP-D3(BJ) against ωB97M-V": {"on_each_member's_sign": {"agree": 3, "disagree": 0}, "on_each_pair's_order": {"agree": 2, "disagree": 0, "too_close_to_tell": 1}, "mean_difference": 0.00667, "mean_absolute_difference_as_percent_of_the_mean_size": 1.2, "mean_absolute_difference_in_changes_between_members_as_percent_of_their_mean_size": 28.1}, "CCSD(T) against ωB97M-V": {"on_each_member's_sign": {"agree": 2, "disagree": 0}, "on_each_pair's_order": {"agree": 0, "disagree": 0, "too_close_to_tell": 1}, "mean_difference": 0.01, "mean_absolute_difference_as_percent_of_the_mean_size": 2.4, "mean_absolute_difference_in_changes_between_members_as_percent_of_their_mean_size": null}}}, {"quantity": "the threshold at 0 K of dissociative ionisation, in eV", "methods_and_checks": ["A threshold is the least energy that an electron has to bring for the parts at rest, with no barrier or resonance calculated, and a negative one means that the step gives out energy. Single points in PySCF, in a triple-zeta basis with diffuse functions (quadruple zeta for CCSD(T)), on ωB97X-D3(BJ) structures, with a shared spin–orbit shift and, unless the value is vertical, zero-point energy. A member may never have been made. Each ion has the lowest form that any start reached. Other isomers weren't searched for, and may lie lower. The check that follows covers only the members that are marked as within it. On 16 measured thresholds of dissociative ionisation (of halomethanes, three hydrides and three carbonyls), ωB97M-V is off by a mean of 0.25 eV (2.1%), which passes the limit of 3% that was set beforehand, as do its trends."], "members": [{"member": "e⁻ + HfF2 → HfF⁺ + F + 2 e⁻", "note": "In ωB97M-V, HfF⁺ is a mixture of spins (⟨S²⟩ is 0.38, against 0.00 for a pure singlet), and no energy is corrected for that.", "ωB97M-V": 13.86, "PBE0-D3(BJ)": 13.7, "r²SCAN-D4": 13.87, "B2GP-PLYP-D3(BJ)": 13.9, "CCSD(T)": 14.02}, {"member": "e⁻ + HfF2(NMe2) → HfF(NMe2)⁺ + F + 2 e⁻", "ωB97M-V": 13.28, "PBE0-D3(BJ)": 13.11, "r²SCAN-D4": 13.31, "B2GP-PLYP-D3(BJ)": 13.19, "CCSD(T)": 13.3}, {"member": "e⁻ + HfF2(NMe2)2 → HfF(NMe2)2⁺ + F + 2 e⁻", "ωB97M-V": 12.96, "PBE0-D3(BJ)": 12.76, "r²SCAN-D4": 12.92, "B2GP-PLYP-D3(BJ)": 12.89}], "agreement": {"margin": 0.05, "all methods": {"on_each_member's_sign": {"agree": 3, "disagree": 0}, "on_each_pair's_order": {"agree": 3, "disagree": 0}}, "PBE0-D3(BJ) against ωB97M-V": {"on_each_member's_sign": {"agree": 3, "disagree": 0}, "on_each_pair's_order": {"agree": 3, "disagree": 0}, "mean_difference": -0.177, "mean_absolute_difference_as_percent_of_the_mean_size": 1.3, "mean_absolute_difference_in_changes_between_members_as_percent_of_their_mean_size": 4.4}, "r²SCAN-D4 against ωB97M-V": {"on_each_member's_sign": {"agree": 3, "disagree": 0}, "on_each_pair's_order": {"agree": 3, "disagree": 0}, "mean_difference": 0.0, "mean_absolute_difference_as_percent_of_the_mean_size": 0.2, "mean_absolute_difference_in_changes_between_members_as_percent_of_their_mean_size": 7.8}, "B2GP-PLYP-D3(BJ) against ωB97M-V": {"on_each_member's_sign": {"agree": 3, "disagree": 0}, "on_each_pair's_order": {"agree": 3, "disagree": 0}, "mean_difference": -0.04, "mean_absolute_difference_as_percent_of_the_mean_size": 0.5, "mean_absolute_difference_in_changes_between_members_as_percent_of_their_mean_size": 14.4}, "CCSD(T) against ωB97M-V": {"on_each_member's_sign": {"agree": 2, "disagree": 0}, "on_each_pair's_order": {"agree": 1, "disagree": 0}, "mean_difference": 0.09, "mean_absolute_difference_as_percent_of_the_mean_size": 0.7, "mean_absolute_difference_in_changes_between_members_as_percent_of_their_mean_size": 24.1}}}, {"quantity": "the threshold at 0 K of dissociative attachment, with the electron on what remains, in eV", "methods_and_checks": ["A threshold is the least energy that an electron has to bring for the parts at rest, with no barrier or resonance calculated, and a negative one means that the step gives out energy. Single points in PySCF, in a triple-zeta basis with diffuse functions (quadruple zeta for CCSD(T)), on ωB97X-D3(BJ) structures, with a shared spin–orbit shift and, unless the value is vertical, zero-point energy. A member may never have been made. Each ion has the lowest form that any start reached. Other isomers weren't searched for, and may lie lower. Thresholds of attachment aren't checked against measurements."], "members": [{"member": "e⁻ + HfF2 → HfF⁻ + F", "ωB97M-V": 6.72, "PBE0-D3(BJ)": 6.36, "r²SCAN-D4": 6.56, "B2GP-PLYP-D3(BJ)": 6.71, "CCSD(T)": 6.69}, {"member": "e⁻ + HfF2(NMe2) → HfF(NMe2)⁻ + F", "ωB97M-V": 6.37, "PBE0-D3(BJ)": 6.33, "r²SCAN-D4": 6.59, "B2GP-PLYP-D3(BJ)": 6.42, "CCSD(T)": 6.32}, {"member": "e⁻ + HfF2(NMe2)2 → HfF(NMe2)2⁻ + F", "ωB97M-V": 6.64, "PBE0-D3(BJ)": 6.49, "r²SCAN-D4": 6.67, "B2GP-PLYP-D3(BJ)": 6.57}], "agreement": {"margin": 0.05, "all methods": {"on_each_member's_sign": {"agree": 3, "disagree": 0}, "on_each_pair's_order": {"agree": 1, "disagree": 1, "too_close_to_tell": 1}}, "PBE0-D3(BJ) against ωB97M-V": {"on_each_member's_sign": {"agree": 3, "disagree": 0}, "on_each_pair's_order": {"agree": 1, "disagree": 1, "too_close_to_tell": 1}, "mean_difference": -0.183, "mean_absolute_difference_as_percent_of_the_mean_size": 2.8, "mean_absolute_difference_in_changes_between_members_as_percent_of_their_mean_size": 91.4}, "r²SCAN-D4 against ωB97M-V": {"on_each_member's_sign": {"agree": 3, "disagree": 0}, "on_each_pair's_order": {"agree": 1, "disagree": 1, "too_close_to_tell": 1}, "mean_difference": 0.03, "mean_absolute_difference_as_percent_of_the_mean_size": 2.1, "mean_absolute_difference_in_changes_between_members_as_percent_of_their_mean_size": 108.6}, "B2GP-PLYP-D3(BJ) against ωB97M-V": {"on_each_member's_sign": {"agree": 3, "disagree": 0}, "on_each_pair's_order": {"agree": 3, "disagree": 0}, "mean_difference": -0.01, "mean_absolute_difference_as_percent_of_the_mean_size": 0.7, "mean_absolute_difference_in_changes_between_members_as_percent_of_their_mean_size": 34.3}, "CCSD(T) against ωB97M-V": {"on_each_member's_sign": {"agree": 2, "disagree": 0}, "on_each_pair's_order": {"agree": 1, "disagree": 0}, "mean_difference": -0.04, "mean_absolute_difference_as_percent_of_the_mean_size": 0.6, "mean_absolute_difference_in_changes_between_members_as_percent_of_their_mean_size": 5.7}}}]}